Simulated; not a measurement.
{"formula": "NiCu2Zn", "space_group": "C2/m", "property": "orbital make-up of the electronic states", "method": {"name": "r²SCAN, with Löwdin's projections of the states", "program": "our DFT code", "known_error": "In our tests on 61 crystals, our DFT code and VASP agreed within 0.05 eV on a centre and 1 point on a share nine times in ten, but another choice of orbitals often changes a share by 10 to 60% of itself, and typically moves a centre by 0.1 eV, or by 0.3 for an early metal's d and 0.7 for a metal's p."}, "notes": ["Our DFT code projects the states on free atoms' orbitals, made orthogonal by Löwdin's method, and our own script averages over energy, so counts and shares are approximate.", "A shell's centre is the mean energy of the middle 80% of its filled states, over all its element's atoms, and its marks are the means around their 10% and 90% points. Its count includes its share of the bonds, so a formally empty shell has one too.", "In our tests against measurement (in arXiv:1505.05245 and arXiv:2007.11150), r²SCAN put the d states of Zn and Cd 1.6 to 3.2 eV too high.", "Energies are from the Fermi level, and states are counted down to −12 eV, or −17 for Zn 3d. A shell may have gaps between its marks, so its centre is a mean and needn't be a level. Weight in a distant band can pull a mark far out, and the centre too.", "Densities of states are of both spins, and are converged to about 5%, except beside narrow peaks and in dips. Those at the Fermi level are averaged over about 0.1 eV, so beside a steep edge they take in its tail."], "caution": "Some of these results are doubtful; see the notes after them.", "structure": {"cell": {"a": 8.466, "b": 2.586, "c": 4.307, "beta": 101.49}, "sites": [["Ni", "2a", 0, 0, 0], ["Cu", "4i", 0.2526, 0, 0.7554], ["Zn", "2d", 0, 0.5, 0.5]], "relaxed_in": "r²SCAN", "starting_structure": "a calculated one from the Alexandria database"}, "values": {"filled_shells": {"Ni 3d": {"electrons_per_atom": 9.0, "centre_eV": -1.57, "lower_mark_eV": -3.5, "upper_mark_eV": -0.7}, "Cu 3d": {"electrons_per_atom": 9.8, "centre_eV": -3.16, "lower_mark_eV": -4.5, "upper_mark_eV": -1.7}, "Zn 3d": {"electrons_per_atom": 10.0, "centre_eV": -7.62, "lower_mark_eV": -8.0, "upper_mark_eV": -6.9}}, "states_at_the_fermi_level_per_eV_per_atom": 0.34, "mean_states_per_eV_per_atom_in_ranges_from_the_fermi_level": {"−1.5 to 0 eV": 1.13, "−0.3 to 0 eV": 0.38, "0 to 0.3 eV": 0.34, "0 to 1.5 eV": 0.31}, "shares_at_the_fermi_level_percent": {"Ni 3d": 40, "Cu 3d": 14, "Zn 3d": 1, "the rest": 46}, "states_at_the_fermi_level_per_eV_per_atom_of_its_element": {"Ni 3d": 0.55, "Cu 3d": 0.095, "Zn 3d": 0.01}}, "ground_state": {"method": "r²SCAN", "program": "our DFT code", "energy_above_hull_meV_per_atom": 45, "magnetic_order": "none"}, "notes_on_the_results": {"notes": ["Within 1.5 eV of the Fermi level the density of states, per eV and atom and averaged over about 0.1 eV, is highest (2.06) at −1.00 eV. Within 1.5 eV of the Fermi level it is lowest (0.26) at the upper end of that range.", "The rest of the states lies in shells that aren't named, such as most elements' outer s, or in no orbital, as between the atoms. At the Fermi level it is so large that the named shells are a poor description. Most metals' empty p shells aren't projected on, so their neighbours' counts and shares take in part of that weight.", "The remaining notes are on the crystal's structure and ground state.", "Another structure of this formula, a measured one (COD 2310325) in space group P4/mmm, lies 39 meV per atom below the crystal."]}, "run_times": {"this_property": ["Our DFT code, r²SCAN single point with density of states (4 atoms, 1,764 k-points, 10,816-point k-mesh for the density of states): 32 s on 16 vCPUs (Intel Xeon)."]}}